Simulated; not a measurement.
{"conductor": "Al3Ti (D022)", "grain_boundary": "asymmetric 35° boundary (4 -7 7)/(-8 -3 3)", "series": ["Asymmetric high-angle grain boundaries in Al3Ti (D022)"], "method_of_the_energies": "Plane-wave PAW DFT in our DFT code, at 0 K, without vibrations or spin–orbit coupling. The periodic cell has 272 atoms, and two boundaries about 15 Å apart, which an inversion makes alike. r²SCAN relaxed its atoms (to 0.015 eV/Å, on a coarser mesh, and without the program's test for saddles) and its third vector. The energies are single points on a mesh of 14 k-points in the whole zone, in a single layer along the normal, with a Gaussian smearing of 0.15 eV extrapolated to none, and with the search for lower electronic states on. Those in PBEsol and RPBE are on r²SCAN's structures, scaled evenly to each method's own bulk volume. The plane waves fade out smoothly around 450 eV in r²SCAN, 450 eV in PBEsol and 450 eV in RPBE. The boundary's energy is the excess over the perfect crystal, on the same k-points in the plane, so that much of their error cancels.", "method_of_the_resistance": "Landauer transmission at zero bias between two semi-infinite perfect crystals, from plane-wave PAW DFT in our DFT code, in r²SCAN, PBEsol and LAK (the meta-GGA of Lebeda, Aschebrock and Kümmel), all on one structure. The junction's potential comes from a slab of 409 atoms, with about 15 Å or more of each crystal, k-points that span 38 Å or more, a Gaussian smearing of 0.1 eV and no search for lower electronic states. Each crystal's potential comes from a bulk run of its own. The plane waves fade out smoothly around 360 eV in r²SCAN, 330 eV in PBEsol and 570 eV in LAK. The conductance per area, G, is averaged over the electrons' energies at 300 K, with the atoms at rest, and is summed over 32 inequivalent k-points in r²SCAN, on a fixed mesh of 10×6. With G₁ and G₂ the perfect crystals' ballistic conductances, the specific resistance is 1/G − (1/G₁ + 1/G₂)/2, a formula that takes the arriving electrons' directions to be randomised. 1 fΩ m² is 10⁻¹⁵ Ω m². The junction is one boundary of the periodic cell, cut midway to the next on each side, and not relaxed again. The program's second, refined self-consistent run was left out.", "structure_found_by": "Learned potentials only proposed the structures. 4 independent searches, and one more from their best, made 13,417 trials on the learned NEP89 and PET-MAD-XS, many with annealing, that varied the grains' slide and the boundary's number of atoms, and exchanged unlike atoms, at the crystal's own composition. The learned PET-MAD ranked the best, and another learned potential annealed the lowest again. r²SCAN relaxed 19 candidates, and this is the lowest that ended soundly, as the relaxation's mesh ranked them. No larger repeat was tried, and the search kept the boundary to a layer about 10 Å thick.", "tests": "These tests began from our usual meshes, which have a single layer of k-points along the normal. We tested one randomly drawn high-angle boundary in each of nine conductors, in r²SCAN. Grains about 1.7 times as thick changed the energy by at most 3%. Outside MoSi2, they changed the resistance by 4% in Cu and by under 2% in the rest. In six, 18 Å of each crystal in place of 11, and a finer sum over k-points, each changed the resistance by under 1%. MoSi2's changed by 7% with a longer slab and by 2% with a finer sum. Searches twice as long, from other seeds, changed the energy by at most 1.9% for eight boundaries in elemental metals and eight in compounds, but two of their resistances by 5 and 9%. For one boundary each in CoAl, RhAl, IrAl, NiSi and NiSi2, 22 Å of each crystal in place of 15 changed the resistance by at most 0.4%, though a crystal's potential had strayed by up to 0.5 eV. On 15 ordered grain boundaries in 11 conductors, 25 Å of each crystal in the slab changed the resistance by at most 0.5%. As a second code, SIESTA with TBtrans repeated 21 of our smaller general boundaries and faults in PBEsol, on the same structures and by the same formula. Of those, 9 had guests, and all were drawn at random. Our DFT code's whole resistance differed from SIESTA's by a median 0.9%, and by at most 19%.", "lab_check": "We found no usable measurement of the resistance of a boundary or fault in such a compound. On elemental metals' clean boundaries this method missed its lab check, as in earlier studies, since real polycrystals resisted up to several times as much. These energies haven't been compared with measurements.", "geometry": {"chosen": "At random, from the boundaries with unlike planes on the two sides that fit a small periodic cell, are turned by over 15° and lie over 10° from a symmetric one. Those angles are the ordered crystal's, and not its underlying fcc lattice's. Boundaries whose cell can't have both a centre of inversion and the crystal's composition were passed over. It stands for a general boundary, but isn't a draw from a real film's.", "lower grain": {"plane": "(4 -7 7)", "along_x": "[0 -1 -1]"}, "upper grain": {"plane": "(-8 -3 3)", "along_x": "[0 -1 -1]"}, "disorientation_deg": 35, "that_smallest_equivalent_rotation's_axis_from_the_boundary's_normal_deg": 26, "largest_strain_of_either_grain_in_the_plane_percent": 0.03, "r²SCAN_lattice_constants_A": [3.825, 3.825, 8.561]}, "doubts": ["Some of these results are doubtful; see the notes after them."], "energy_J_m2": {"r²SCAN": 1.51, "PBEsol": 1.44, "RPBE": 1.3}, "resistance": {"r²SCAN": {"specific_resistance_fOhm_m2": 2.39, "conductance_per_fOhm_m2": 0.2338, "perfect_crystal's_ballistic_conductance_per_fOhm_m2": {"lower grain": 0.522, "upper grain": 0.537}, "percent_of_channels_reflected": {"lower grain": 55.2, "upper grain": 56.5}, "percent_that_must_reflect_for_want_of_a_channel_at_the_same_wavevector_of_this_cell": {"lower grain": 8.0, "upper grain": 11.0}, "change_in_the_resistance_on_every_other_k_point_percent": 0.5}, "PBEsol": {"specific_resistance_fOhm_m2": 2.38, "conductance_per_fOhm_m2": 0.2336, "perfect_crystal's_ballistic_conductance_per_fOhm_m2": {"lower grain": 0.519, "upper grain": 0.534}, "percent_of_channels_reflected": {"lower grain": 55.0, "upper grain": 56.2}, "percent_that_must_reflect_for_want_of_a_channel_at_the_same_wavevector_of_this_cell": {"lower grain": 8.0, "upper grain": 11.0}, "change_in_the_resistance_on_every_other_k_point_percent": 1.0}, "LAK": {"specific_resistance_fOhm_m2": 2.38, "conductance_per_fOhm_m2": 0.2346, "perfect_crystal's_ballistic_conductance_per_fOhm_m2": {"lower grain": 0.523, "upper grain": 0.538}, "percent_of_channels_reflected": {"lower grain": 55.2, "upper grain": 56.4}, "percent_that_must_reflect_for_want_of_a_channel_at_the_same_wavevector_of_this_cell": {"lower grain": 8.0, "upper grain": 10.0}, "change_in_the_resistance_on_every_other_k_point_percent": 1.2}}, "its_range_across_methods_as_percent_of_their_mean": 0.5, "resistivity_that_one_such_boundary_across_a_line_every_10_nm_would_add_uOhm_cm": {"r²SCAN": 23.9, "PBEsol": 23.8, "LAK": 23.8}, "resistance_over_that_of_a_wall_that_scatters_every_electron_at_random": {"r²SCAN": 1.3, "PBEsol": 1.3, "LAK": 1.3}, "copper_by_the_same_methods": {"of": "the mean of six asymmetric high-angle grain boundaries", "specific_resistance_fOhm_m2": {"r²SCAN": 0.185, "PBEsol": 0.184, "LAK": 0.19}, "this_one's_over_that": {"r²SCAN": 13, "PBEsol": 13, "LAK": 13}}, "another_form_of_this_boundary": {"about": "In r²SCAN, the next form, as the relaxation's mesh ranked them.", "energy_J_m2": 1.52, "specific_resistance_fOhm_m2": 2.54}, "the_boundary": {"about": "In r²SCAN, against the perfect crystal with as many atoms. An atom is disturbed if its dozen or so nearest neighbours lie, as a root mean square, over 0.27 Å from their places on either side, where one of the wrong element counts as missing.", "repeat's_area_A2": 141.6, "excess_volume_A3_per_A2": 0.37, "disturbed_atoms_per_nm2": 30.4, "thickness_of_their_layer_A": 5.8, "change_in_pairs_within_3.35_A_per_nm2": {"Al–Al": -9.2, "Al–Ti": -9.9, "Ti–Ti": 2.1}, "shortest_distances_A": {"Al–Al": {"here": 2.47, "in_the_bulk": 2.7}, "Al–Ti": {"here": 2.56, "in_the_bulk": 2.7}, "Ti–Ti": {"here": 2.7, "in_the_bulk": 3.82}}, "roomiest_hole's_distance_to_its_atoms_A": {"here": 2.33, "in_the_bulk": 1.92}}, "structure": {"repeat_in_the_plane_A": [[9.3769, 0.0, 0.0], [1.56, 15.0996, 0.0]], "lower_crystal": {"fills_the_heights_below_A": -0.055, "vectors_A": [[9.3769, 0.0, 0.0], [1.56, 15.0996, 0.0], [-3.1247, -6.702, 0.4423]], "atoms_A": [["Ti", 3.908, 0.808, -1.548], ["Al", 0.0, 0.0, 0.0], ["Al", 1.174, 1.212, -2.322], ["Al", 1.953, 2.099, 0.111]]}, "atoms_between_A": [["Al", 0.0, 0.0, 0.0], ["Al", 1.971, 2.12, 0.16], ["Ti", 3.918, 4.207, 0.255], ["Al", 5.851, 6.288, 0.301], ["Al", 7.822, 8.398, 0.427], ["Al", 9.768, 10.495, 0.556], ["Ti", 2.328, 12.592, 0.64], ["Al", 4.289, 14.696, 0.78], ["Al", 4.7, 1.715, 0.943], ["Al", 6.653, 3.807, 1.024], ["Ti", 8.594, 5.888, 1.079], ["Al", 1.179, 7.994, 1.227], ["Al", 3.122, 10.102, 1.351], ["Al", 5.052, 12.184, 1.399], ["Ti", 7.01, 14.281, 1.503], ["Al", 7.431, 1.29, 1.638], ["Al", 9.394, 3.399, 1.795], ["Al", 1.951, 5.48, 1.867], ["Ti", 3.908, 7.594, 1.992], ["Al", 5.86, 9.716, 2.12], ["Al", 7.798, 11.776, 2.168], ["Al", 9.736, 13.876, 2.266], ["Ti", 0.802, 0.889, 2.45], ["Al", 2.739, 3.008, 2.635], ["Al", 6.634, 7.17, 2.679], ["Al", 4.684, 5.099, 2.69], ["Ti", 8.609, 9.285, 2.865], ["Al", 1.171, 11.41, 2.991], ["Al", 3.092, 13.467, 3.081], ["Al", 3.498, 0.499, 3.204], ["Al", 7.413, 4.699, 3.431], ["Ti", 5.485, 2.644, 3.471], ["Al", 9.384, 6.764, 3.474], ["Al", 1.986, 8.899, 3.709], ["Al", 5.82, 13.088, 3.791], ["Ti", 3.884, 11.013, 3.806], ["Al", 6.212, 0.097, 3.907], ["Al", 8.232, 2.196, 4.011], ["Ti", 0.783, 4.306, 4.264], ["Al", 2.693, 6.373, 4.273], ["Al", 4.74, 8.518, 4.384], ["Ti", 8.443, 12.695, 4.567], ["Al", 6.74, 10.497, 4.633], ["Al", 10.505, 14.754, 4.665], ["Al", 7.483, 7.993, 5.03], ["Al", 1.68, 1.798, 5.042], ["Ti", 5.42, 6.038, 5.117], ["Al", 3.474, 3.977, 5.144], ["Al", 9.513, 10.303, 5.226], ["Ti", 3.828, 14.298, 5.497], ["Al", 1.907, 12.292, 5.538], ["Al", 4.352, 1.46, 5.646], ["Al", 8.183, 5.515, 5.781], ["Ti", 10.04, 7.621, 5.887], ["Al", 5.161, 11.996, 6.091], ["Ti", 7.104, 1.043, 6.188], ["Al", 9.066, 3.055, 6.347], ["Al", 6.163, 3.616, 6.36], ["Al", 6.581, 14.153, 6.466], ["Al", 3.246, 7.532, 6.538], ["Al", 9.135, 13.647, 6.843], ["Ti", 5.718, 8.592, 6.893], ["Al", 1.64, 5.195, 6.987], ["Al", 0.213, 0.347, 7.17], ["Al", 1.989, 9.879, 7.246], ["Al", 8.443, 9.249, 7.308], ["Ti", 2.785, 0.597, 7.75], ["Al", 5.16, 5.978, 7.803], ["Ti", 7.337, 11.617, 7.988], ["Al", 4.578, 10.687, 8.118], ["Al", 7.796, 6.866, 8.124], ["Al", 5.38, 1.312, 8.169], ["Al", 3.421, 13.192, 8.388], ["Al", 7.946, 2.198, 8.472], ["Al", 10.167, 12.211, 8.563], ["Ti", 1.146, 7.604, 8.584], ["Al", 1.423, 2.877, 8.619], ["Ti", 4.176, 3.653, 8.901], ["Al", 3.849, 8.374, 8.972], ["Al", 6.145, 13.981, 9.124], ["Ti", 8.954, 14.802, 9.307], ["Al", 6.596, 9.294, 9.307], ["Al", 6.896, 4.502, 9.375], ["Al", 9.649, 5.219, 9.534], ["Al", 9.299, 10.035, 9.636], ["Al", 0.719, 0.554, 9.773], ["Al", 3.059, 6.013, 9.865], ["Ti", 2.65, 10.853, 9.887], ["Al", 3.429, 1.396, 10.151], ["Ti", 5.83, 6.891, 10.287], ["Al", 5.421, 11.724, 10.298], ["Al", 8.132, 12.495, 10.521], ["Al", 6.142, 2.184, 10.524], ["Al", 8.524, 7.682, 10.649], ["Ti", 8.891, 2.975, 10.813], ["Al", 1.518, 13.315, 10.848], ["Al", 1.886, 8.511, 10.986], ["Al", 2.248, 3.766, 11.073], ["Ti", 4.22, 14.114, 11.142], ["Al", 4.631, 9.353, 11.335], ["Al", 4.968, 4.581, 11.418], ["Al", 6.951, 14.906, 11.509], ["Ti", 7.364, 10.164, 11.696], ["Al", 7.728, 5.382, 11.767], ["Al", 8.122, 0.607, 11.831], ["Al", 10.092, 10.979, 12.001], ["Ti", 1.095, 6.177, 12.041], ["Al", 1.484, 1.432, 12.205], ["Al", 3.433, 11.791, 12.305], ["Al", 3.829, 6.982, 12.371], ["Ti", 4.215, 2.237, 12.556], ["Al", 6.193, 12.587, 12.671], ["Al", 6.567, 7.795, 12.749], ["Al", 6.949, 3.06, 12.89], ["Ti", 8.912, 13.384, 12.973], ["Al", 9.311, 8.614, 13.074], ["Al", 9.688, 3.863, 13.201], ["Al", 2.263, 14.185, 13.291], ["Ti", 2.668, 9.423, 13.396], ["Al", 3.048, 4.661, 13.52], ["Al", 5.0, 14.987, 13.622], ["Al", 5.402, 10.237, 13.756], ["Ti", 5.776, 5.469, 13.874], ["Al", 6.175, 0.696, 13.952], ["Al", 8.142, 11.046, 14.1], ["Al", 8.516, 6.274, 14.192], ["Ti", 8.902, 1.505, 14.28], ["Al", 1.495, 11.854, 14.422], ["Al", 1.884, 7.076, 14.498], ["Al", 2.265, 2.317, 14.626], ["Ti", 4.225, 12.66, 14.742], ["Al", 4.615, 7.882, 14.835], ["Al", 4.996, 3.13, 14.975], ["Al", 6.964, 13.468, 15.088], ["Ti", 7.353, 8.694, 15.18], ["Al", 7.734, 3.942, 15.308], ["Al", 9.692, 14.27, 15.403]], "upper_crystal": {"fills_the_heights_above_A": 15.458, "vectors_A": [[-9.3769, 0.0, 0.0], [-1.56, -15.0996, 0.0], [3.1262, -3.9565, 0.4423]], "atoms_A": [["Ti", 2.663, -2.445, 14.739], ["Al", -1.245, -0.83, 15.403], ["Al", -0.072, -3.252, 14.408], ["Al", 0.709, -0.911, 13.302]]}}, "notes_on_the_results": {"doubts": ["In r²SCAN another form, within 0.01 J/m² of this one, resists 6% more.", "Moments lower the cell by 0.09 eV in r²SCAN (with up to 0.5 μB). Not every method gains by them, so they may be a functional's error. The energy takes that state, unrelaxed, but the structure and the resistance are those of the higher state without spin."]}, "run_times": ["r²SCAN relaxation of the bulk, in our DFT code (4 atoms): 11 s on one H100.", "search for the boundary's low forms, on the learned potentials NEP89, PET-MAD-XS and PET-MAD, 5 runs: 6,721 to 6,799 s each on 32 vCPUs (AMD EPYC, Intel Xeon).", "anneals by molecular dynamics, and relaxations with a learned potential, and not DFT, 3 runs (268 to 280 atoms): 519 to 831 s each on one shared H100.", "r²SCAN relaxation of a form of the boundary, in our DFT code, 19 runs (268 to 284 atoms): 12 to 23 s each on one H100.", "r²SCAN single points of the grains' perfect crystals, in our DFT code, 2 runs (4 atoms): 7 to 12 s each on one H100.", "r²SCAN single point of the bicrystal, in our DFT code, 2 runs (272 to 280 atoms): 66 to 217 s each on one H100.", "PBEsol relaxation of the bulk, in our DFT code (4 atoms): 91 s on 16 vCPUs (AMD EPYC).", "PBEsol single point of the bicrystal, in our DFT code (272 atoms): 30 s on one H100.", "PBEsol single points of the grains' perfect crystals, in our DFT code (4 atoms): 18 s on one H100.", "RPBE relaxation of the bulk, in our DFT code (4 atoms): 50 s on 16 vCPUs (Intel Xeon).", "RPBE single point of the bicrystal, in our DFT code (272 atoms): 33 s on one H100.", "RPBE single points of the grains' perfect crystals, in our DFT code (4 atoms): 12 s on one H100.", "r²SCAN transmission in our DFT code, 2 runs (409 to 413 atoms): 165 to 166 s each on one H100.", "PBEsol transmission in our DFT code (409 atoms): 142 s on one H100.", "LAK transmission in our DFT code (409 atoms): 554 s on one H100."]}